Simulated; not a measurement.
{"material": "amorphous Ta₄₃Al₂₃Zr₁₈Hf₁₆ oxide", "nominal_atomic_percent": {"Al": 7.42, "Hf": 5.16, "O": 67.74, "Ta": 13.87, "Zr": 5.81}, "how_its_cells_were_made": "The learned potential PET-MAD-S 1.6 cooled 6 melts of about 100 atoms (starting temperature 4000 to 4400 K) at 87 to 98 K/ps, with its pressure corrected to DFT's, to 45% of their starting temperature, and then to 300 K in a few ps. VASP, in r²SCAN+rVV10 without spin, then relaxed each glass's atoms and volume at 0 K. Springs kept the hot anions from pairing. So fast a quench leaves more disorder than a real glass has, and the composition may really crystallise or unmix.", "cell": "Number 5 of 6. One cell's values scatter about the glass's.", "atoms_in_the_cell": {"Al": 8, "Hf": 5, "O": 69, "Ta": 14, "Zr": 6}, "structure": {"method": "A learned potential's quench, last relaxed in r²SCAN+rVV10 by our DFT code.", "cubic_cell_side_angstrom": 10.829, "positions_angstrom": {"Al": [[9.01, 1.29, 6.91], [0.88, 4.23, 3.35], [7.25, 0.89, 2.96], [9.52, 3.5, 9.44], [10.21, 1.63, 4.28], [3.46, 3.33, 6.49], [9.31, 3.01, 1.62], [5.43, 5.61, 7.48]], "Hf": [[2.65, 6.27, 7.27], [0.5, 3.02, 6.58], [1.65, 4.37, 0.58], [0.72, 8.53, 1.3], [7.42, 3.38, 5.25]], "O": [[2.03, 8.5, 2.78], [6.9, 1.65, 1.37], [10.19, 9.83, 0.41], [3.43, 1.13, 9.06], [2.0, 2.42, 0.45], [9.64, 7.14, 7.7], [6.13, 4.99, 9.05], [8.94, 1.96, 2.99], [3.72, 7.75, 6.2], [6.59, 7.37, 10.36], [10.06, 8.31, 2.69], [9.72, 8.19, 5.46], [5.97, 9.62, 0.74], [5.96, 0.83, 8.9], [5.24, 5.29, 1.46], [7.94, 10.64, 10.58], [6.58, 4.45, 3.63], [0.7, 2.85, 4.43], [7.36, 2.0, 6.98], [2.13, 9.94, 0.68], [6.64, 4.31, 6.84], [8.63, 10.4, 5.84], [7.98, 10.11, 2.64], [10.76, 0.96, 6.16], [10.08, 2.49, 8.08], [6.44, 6.98, 7.01], [2.23, 1.76, 6.73], [7.36, 8.19, 4.51], [4.3, 0.73, 5.57], [9.19, 0.1, 8.28], [9.18, 7.55, 10.27], [7.61, 7.14, 2.05], [7.92, 2.71, 9.44], [4.21, 6.61, 8.54], [5.43, 6.54, 4.24], [3.81, 3.21, 4.72], [0.8, 0.5, 9.56], [2.92, 6.21, 4.12], [7.94, 4.03, 1.19], [8.49, 5.63, 4.94], [5.53, 0.1, 2.97], [1.28, 6.73, 8.66], [9.8, 2.16, 0.1], [7.83, 8.79, 8.29], [3.07, 10.07, 7.6], [2.41, 4.43, 2.49], [5.55, 2.83, 10.41], [1.74, 9.72, 5.2], [0.19, 5.64, 4.08], [3.03, 0.53, 3.0], [9.24, 2.6, 5.5], [5.68, 9.88, 6.93], [3.17, 5.11, 10.54], [0.31, 9.47, 7.61], [8.92, 5.19, 9.15], [4.27, 8.85, 3.99], [0.68, 6.7, 0.44], [4.17, 5.04, 6.44], [4.72, 2.53, 7.46], [6.57, 1.86, 4.31], [0.19, 4.43, 9.94], [4.28, 0.48, 0.56], [1.28, 7.1, 5.93], [10.42, 4.84, 6.76], [10.4, 10.79, 3.78], [2.03, 4.25, 7.1], [4.8, 2.9, 2.44], [10.75, 3.94, 1.92], [3.92, 7.9, 0.88]], "Ta": [[4.53, 0.47, 7.46], [9.2, 9.41, 3.94], [6.13, 0.58, 10.79], [9.8, 0.44, 10.07], [4.4, 1.42, 3.81], [2.46, 0.81, 10.55], [7.21, 6.4, 3.7], [10.55, 6.33, 9.55], [6.43, 3.03, 8.42], [6.11, 3.6, 1.2], [9.28, 9.14, 7.22], [10.31, 6.28, 5.65], [2.6, 8.0, 4.55], [1.49, 10.66, 6.72]], "Zr": [[3.98, 9.65, 1.96], [7.66, 6.79, 8.76], [5.6, 8.37, 5.68], [7.81, 8.64, 0.68], [4.26, 4.85, 3.52], [4.6, 6.5, 10.58]]}}, "density": {"method": "The volume that VASP's r²SCAN+rVV10 gave after the learned potential's quench.", "known_error": "It was 4% from the measured density (root mean square) in 45 oxide glasses and dense films.", "g_per_cm3": 6.92}, "thermal_conductivity": {"method": "Calculated by the harmonic theory of Allen and Feldman, in r²SCAN+rVV10 without spin, by our plane-wave PAW DFT code. That relaxed the cell's atoms again at its volume, to 0.003 eV/Å, and found its force constants by perturbation theory, at 500 eV and Γ. They were interpolated to 4×4×4 wavevectors, with the long-ranged forces of the Born charges. A mode's diffusivity sums its couplings to the others by the heat flux, and we gave that sum's delta function a Gaussian's standard deviation of 1.2 meV, which is four spacings of the lower half of the modes. The modes have Bose–Einstein statistics, and the structure is frozen at every temperature. Anharmonicity, the long free paths of sound waves, any electrons' heat and a film's interfaces are left out.", "known_error": "It usually reads low, and it failed its check on films. For about 55 bulk oxide glasses at room temperature, it gave a median 0.8 of the measured value, and 0.65 to 1.1 for eight in ten. About a quarter of those were measured as diffusivities, which we multiplied by our own heat capacities. For 19 oxide and nitride films the median was 0.8 too, but that range was 0.5 to 1.6, and it predicted the changes between one laboratory's films no better than assuming none. In–Zn and In–Ga–Zn oxides read 0.45 to 0.75, and no oxide of Hf or Zr could be checked. Other temperatures are nearly unchecked, and the cold values can be much lower still, as Si₃N₄'s was at 100 K.", "at_300_k_w_per_m_k": 0.796, "along_x_y_and_z_at_300_k_w_per_m_k": [0.826, 0.804, 0.759], "by_temperature_w_per_m_k": {"100 K": 0.378, "150 K": 0.531, "200 K": 0.646, "250 K": 0.732, "300 K": 0.796, "400 K": 0.88, "500 K": 0.929, "600 K": 0.959}}, "dielectric_response": {"method": "Perturbation theory in r²SCAN+rVV10 by our DFT code, on a shifted 2×2×2 mesh, with the ions' part from the harmonic modes at Γ. One soft mode can dominate that part in a cell.", "known_error": "These weren't themselves checked against measurements. In 356 oxide cells both constants were a median 2% above those of a method in VASP, whose static constant erred by about 25% against measured oxides. That one was 1.6 to 1.8 times too high for five of nine films with much La or Zr, and only 0.4 to 0.6 of the four highest measured constants, those of Nb₂O₅, SrTa₂O₆, LaLuO₃ and a bismuth borate.", "electronic_dielectric_constant": 4.15, "static_dielectric_constant": 16.8, "mean_born_charges_e": {"Al": 3.08, "Hf": 5.11, "O": -2.36, "Ta": 5.76, "Zr": 5.34}}, "run_times": ["r²SCAN+rVV10 relaxation, perturbation theory with a field and Allen–Feldman sums in our DFT code (102 atoms): 591 s on 16 vCPUs (AMD EPYC)."]}